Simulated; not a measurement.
{"formula": "LiTa3O8", "space_group": "C2/c", "property": "surface energy and band edges", "of": {"face": "(1 1 0)", "termination": "O, with O at 1.30 Å beneath it as cut"}, "method": {"name": "r²SCAN on a slab, with HSE06 for the band edges that are marked so", "program": "dft", "known_error": "In our tests on ten faces, ionisation energies were on average 0.4 eV off in HSE06 and 0.8 in r²SCAN, and up to 1.1 and 1.7 too low (MgO), and seven faces' affinities 0.3 and 0.4 eV off on average, and up to 0.9 and 1.2; the surface energy is untested."}, "notes": ["The band edges are the crystal's own, and leave out the face's states in the gap.", "The cut isn't flat, but goes round some atoms.", "The cut breaks 10.6 Li–O (2.09 to 2.14 Å) and 5.3 Ta–O (2.04 Å) bonds per nm², for the two new faces together.", "The slab is bare and stoichiometric. A learned potential (PET-OMat) chose its cut and starting positions, from which r²SCAN relaxed it, with its middle held. A reconstruction may have been missed.", "The values leave out spin–orbit coupling.", "The remaining notes are on the crystal's structure and ground state.", "In a wide-gap oxide of Ti, V, Nb, Ta, Mo or W, the gap in r²SCAN is typically 0 to 15% below the measured edge of absorption, by our tests."], "caution": "Some of these results are doubtful; see the notes after them.", "structure": {"cell": {"a": 9.429, "b": 11.564, "c": 5.044, "beta": 90.94}, "sites": [["Li", "4e", 0, 0.1572, 0.25], ["Ta", "4e", 0, 0.6692, 0.25], ["Ta", "8f", 0.2406, 0.0868, 0.7463], ["O", "8f", 0.1167, 0.197, 0.6048], ["O", "8f", 0.1165, 0.3219, 0.0754], ["O", "8f", 0.1325, 0.4366, 0.5818], ["O", "8f", 0.1461, 0.0491, 0.064]], "relaxed_in": "r²SCAN", "starting_structure": "a calculated one from the Materials Project", "slab": {"atoms": 72, "thickness_A": 21.9, "surface_cell": {"a": 5.04, "b": 7.46, "gamma": 89.4}}}, "values": {"surface_energy_J_per_m2": 1.02, "ionisation_energy_eV": 9.33, "electron_affinity_eV": 5.39, "ionisation_energy_hse06_eV": 10.17, "electron_affinity_hse06_eV": 5.19, "gap_at_face_eV": 3.55, "filled_surface_states_above_valence_top_eV": 0.38, "tensile_surface_stress_averaged_over_directions_N_per_m": 0.5, "outer_atoms_move_out_from_slab_middle_A": {"O": 0.08}}, "ground_state": {"method": "r²SCAN", "program": "dft", "energy_above_hull_meV_per_atom": 0, "magnetic_order": "none"}, "notes_on_the_results": {"notes": ["The surface stress isn't converged with thickness: a thinner slab gives 1.0 N/m.", "The remaining notes are on the crystal's structure and ground state.", "Learned potentials relaxed some other structures of this formula and put them higher, and DFT didn't calculate them, so one may still be lower."]}, "run_times": {"this_property": ["The learned potential PET-OMat, first guess at the structure, which DFT may not use (24 atoms): 12 s on 4 vCPUs (AMD EPYC).", "The learned potential PET-OMat, screening and relaxations of candidate slabs, 4 runs: from 2.2 min (at most 128 atoms, 1 face) to 10 min (at most 128 atoms, 13 faces) on 16 vCPUs, summing to 23 min.", "r²SCAN relaxation in a fixed cell, 8 runs (cell with vacuum): from 58 s (48 atoms, 8 k-points, 6 steps) to 18 min (96 atoms, 6 k-points, 9 steps) on 16 vCPUs, summing to 48 min.", "r²SCAN single point, 10 runs (cell with vacuum): from 13 s (48 atoms, 12 k-points) to 2.2 min (144 atoms, 6 k-points) on 16 vCPUs, summing to 8.2 min.", "r²SCAN single point, 5 runs: from 12 s (24 atoms, 54 k-points) to 29 s (48 atoms, 6 k-points, cell with vacuum) on 4 vCPUs (AMD EPYC), summing to 1.7 min.", "r²SCAN single point with band energies, 4 runs (cell with vacuum): from 94 s (72 atoms, 12 k-points, bands at 22 k-points) to 6.2 min (144 atoms, 6 k-points, bands at 17 k-points) on 16 vCPUs, summing to 12 min.", "r²SCAN single point with band energies, 2 runs (24 atoms, bands at 1 k-point): 8 s (30 k-points) and 10 s (24 k-points) on 4 vCPUs (AMD EPYC).", "HSE06 single point with band energies (24 atoms, 24 k-points, bands at 3 k-points): 74 s on 16 vCPUs (AMD EPYC).", "HSE06 single point, 3 runs (48 atoms, 6 k-points, cell with vacuum): 6.4 to 8.6 min each on 16 vCPUs (AMD EPYC), summing to 22 min.", "HSE06 single point (96 atoms, 2 k-points, cell with vacuum): 8.4 min on 32 vCPUs (AMD EPYC).", "Together these used 35 vCPU-hours.", "These runs were for 4 cuts of its faces together."]}}